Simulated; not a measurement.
{"formula": "KPrO2", "space_group": "R-3m", "property": "dielectric response", "method": {"name": "r²SCAN perturbation theory, at 0 K", "program": "our DFT code", "known_error": "In our tests against measurements, in r²SCAN, electronic permittivities of main-group and closed-shell compounds were typically 4% too high (65 crystals), and static ones under 20 were 4% off (85, mostly measured at room temperature); in oxides with 4f in the core, three electronic ones were within 7% and four static ones under 30 were 1 to 22% off."}, "notes": ["The indices and the reflectance, at normal incidence, hold well below the gap and above the vibrations, and the polarisability is by Clausius and Mossotti's relation. A single permittivity is a mean over directions, and the single index and the reflectance follow from the mean electronic permittivity. The principal indices are listed lowest first, and the birefringence is their spread.", "Tensors have x along a and y in the plane of a and b, and a Born tensor is that of the atom at its site's listed position, with a row for each direction of the field.", "The listed frequencies are harmonic, at Γ and transverse, with each degenerate set given once. Stability away from Γ wasn't calculated.", "The remaining notes are on the crystal's structure and ground state.", "Pr is calculated as trivalent, with its 4f electrons held in the core, so their moment and levels are left out. Its PAW file is pslibrary's, regenerated with an added f projector that was set by agreement with VASP.", "Pr's filled 4f level can really lie above the anions' bands, and narrow the gap greatly.", "The gap in r²SCAN is usually too narrow, unless a real 4f level lies inside it."], "caution": "The crystal's structure or ground state is in some doubt; see the notes after the results.", "structure": {"cell": {"a": 3.663, "c": 18.761}, "sites": [["K", "3a", 0, 0, 0], ["Pr", "3b", 0, 0, 0.5], ["O", "6c", 0, 0, 0.2316]], "relaxed_in": "r²SCAN", "starting_structure": "a measured one from the Crystallography Open Database"}, "values": {"static_permittivity": 16.4, "electronic_permittivity": 3.52, "ionic_permittivity": 12.9, "refractive_index": 1.88, "principal_refractive_indices": [1.744, 1.939, 1.939], "birefringence": 0.195, "reflectance_below_the_gap": 0.093, "electronic_polarisability_Å3_per_formula_unit": 7.92, "static_permittivity_tensor": [[20.0, 0, 0], [0, 20.0, 0], [0, 0, 9.4]], "electronic_permittivity_tensor": [[3.76, 0, 0], [0, 3.76, 0], [0, 0, 3.04]], "born_charges_e": [{"site": "K", "mean": 1.17, "tensor": [[1.03, 0, 0], [0, 1.03, 0], [0, 0, 1.46]]}, {"site": "Pr", "mean": 3.79, "tensor": [[4.45, 0, 0], [0, 4.45, 0], [0, 0, 2.47]]}, {"site": "O", "mean": -2.48, "tensor": [[-2.74, 0, 0], [0, -2.74, 0], [0, 0, -1.96]]}], "infrared_active_frequencies_cm-1": [94, 180, 216, 310], "permittivity_that_each_adds": [0.08, 1.15, 10.7, 0.96], "other_optical_frequencies_cm-1": [335, 441], "highest_polar_longitudinal_frequency_cm-1": 496}, "ground_state": {"method": "r²SCAN", "program": "our DFT code", "energy_above_hull_meV_per_atom": 0, "magnetic_order_without_4f_moments": "none"}, "notes_on_the_results": {"notes": ["Of the 12.9 that the ions add to the mean permittivity, 10.7 comes from the vibration at 216 cm⁻¹ (kinetic energy 85% O and 14% Pr) and 1.15 from that at 180 cm⁻¹ (78% K and 14% O). The polar vibrations' mean frequency, weighted by what each adds and taken over inverse squares, is 216 cm⁻¹.", "The lowest optical vibration's kinetic energy is 80% K and 20% Pr, and the highest one's 100% O.", "The structure's symmetry forbids piezoelectricity.", "The remaining notes are on the crystal's structure and ground state.", "Learned potentials relaxed some other structures of this formula and put them higher, and DFT didn't calculate them, so one may still be lower."]}, "run_times": {"this_property": ["Our DFT code, r²SCAN DFPT Γ-point phonons, permittivity and Born charges with their ground state (4 atoms, 196 k-points, 256-point k-mesh for the field's response in a reduced basis, 672-point k-mesh for the sum of the electric susceptibility): 2.1 min on 4 vCPUs (AMD EPYC)."]}}